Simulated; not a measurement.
{"material": "amorphous SiO₂/largely crystalline HfO₂ with an oxide layer of 75% Ga and 25% Sn", "family": "dipole layers between amorphous silica and largely crystalline hafnia", "design": {"dopant": "Ga", "codopant": "Sn", "share": 25}, "added_cations_1e14_per_cm2": {"Ga": 5.44, "Sn": 1.81}, "method": "Learned potentials made this structure. NEP89 quenched the two films, and PET-MAD relaxed them, and then, with every mass set to 25 u, melted the middle of the stack at 5000 K, held it at 3200 K for 4.5 ps, cooled it to 1400 K in 9 ps and then to 100 K, and relaxed it. r²SCAN at 500 eV (PAW, Γ point, dipole correction) then relaxed it for up to 12 steps, towards 0.12 eV/Å. Atoms tagged 0 stayed where the potentials put them, and those tagged 2 moved as one body. The undoped stacks' and crystalline oxides' values were calculated beforehand in the DFT code, with the same PAW files. A threshold shift is the vacuum step of a blank, which is the same stack with a layer of HfO₂, less this stack's.", "check_against_measurements": "This method missed its check: for six elements, differences between mean shifts were 0.32 V off, where 0.25 was allowed and predicting no change gives 0.44. That supports a large change's direction, and not its size. The other quantities are unchecked. No measured shift was compared for Ga. No measured shift was compared for Sn.", "limits": "There is no silicon channel, gate metal or fixed charge, and the layer was put at the interface by hand. The potentials have no explicit long-range electrostatics. PET-MAD's energies favour large dipoles more than r²SCAN's do, so it probably exaggerates differences between layers. The slab's free faces can set its gap. The melt's height is fixed by an assumed volume for each oxide, which the added thickness mostly repeats.", "note": "This is one small glass. Its step scatters from glass to glass by 0.6 to 1.2 V, depending on the layer, so only the mean of many is a prediction. A state's shares are as the DFT code divides it among the atoms, and another division would give other shares.", "zero_of_the_shifts": "The blank only adds HfO₂ to HfO₂, which should shift nothing, yet its vacuum step lies 0.26 ± 0.05 V from that of the stack with no layer, for an unknown cause. So the zero of these shifts is unsure by about that much, and those from the blank were mostly more negative than the measured ones.", "threshold_shift_of_all_cells_V": {"mean": 0.078, "standard_error": 0.067, "cells": 119, "mean_from_the_stack_with_no_layer": 0.344}, "r2SCAN": {"vacuum_step_hafnia_less_silica_eV": -1.269, "slab_gap_eV": 3.642, "highest_filled_state_shares": {"Si": 0.0, "O": 0.95, "Hf": 0.05, "Ga": 0.0, "Sn": 0.0}, "lowest_empty_state_shares": {"Si": 0.02, "O": 0.59, "Hf": 0.08, "Ga": 0.1, "Sn": 0.21}, "threshold_shift_V": -0.648, "largest_force_left_eV_per_angstrom": 0.208, "dopants": {"Ga": {"effective_coordination_number": 4.09, "oxygen_bond_angstrom": 1.858, "share_of_its_oxygens_on_Si": 0.4, "share_of_its_oxygens_on_Hf": 0.45}, "Sn": {"effective_coordination_number": 4.78, "oxygen_bond_angstrom": 2.009, "share_of_its_oxygens_on_Si": 0.12, "share_of_its_oxygens_on_Hf": 0.62}}, "Si_O_Si_bridges": 43, "oxygens_on_one_Si": 10, "O_O_bonds": 0}, "structure_from_the_learned_potentials": {"cell_angstrom": [10.5, 10.5, 29.0], "elements": "Si Si O O Si O Si O O O O O Si O O O Si O O O O Si O O Si O O O O O Si O O O O O O Si O O Si O O O Si O O O O O O Si O Si O O O Si O Si Si O Si Si Si Si Si O Si O Si O O O O Hf O Hf O O Hf O O Hf Hf Hf O Hf Hf O Hf O O O O O O O O Hf Hf O O O Hf Hf O Hf O O O O O Hf O O Hf Hf O O O Hf O O O O O Hf O O O Hf Hf O O O O Hf Hf Hf O O O O O O O O O O O Ga O Ga Sn Ga O O O Ga O O Ga Ga Sn", "tags": "111011001010100101001111001110011000111011100111001000000111101000000110222122221111121121111222212122212212221121122211112111211122212211212121111111111111111111111", "positions_angstrom": [[8.152, 4.746, 13.149], [0.27, 3.615, 11.986], [9.721, 7.612, 10.145], [8.092, 8.083, 7.952], [0.128, 2.574, 9.222], [7.997, 5.165, 11.592], [3.524, 4.917, 7.978], [3.116, 3.634, 7.034], [1.862, 8.523, 9.809], [4.098, 6.416, 5.486], [4.309, 3.367, 11.673], [0.769, 2.7, 6.057], [0.6, 8.194, 10.807], [2.774, 8.664, 6.456], [2.64, 6.227, 7.619], [7.41, 1.428, 10.074], [5.498, 5.743, 6.118], [0.027, 3.698, 10.391], [1.29, 6.825, 5.53], [4.812, 10.078, 6.05], [4.45, 8.576, 10.555], [4.735, 3.546, 10.162], [1.512, 4.556, 12.338], [2.841, 10.454, 11.28], [6.309, 0.128, 6.244], [5.06, 5.32, 7.625], [5.789, 7.804, 12.892], [0.874, 6.08, 14.385], [3.512, 4.413, 9.496], [6.863, 2.955, 7.688], [2.055, 2.389, 7.013], [5.097, 2.175, 9.335], [1.088, 7.168, 11.96], [10.346, 6.828, 7.871], [1.585, 2.335, 8.571], [8.13, 5.674, 8.965], [0.158, 9.635, 11.406], [7.205, 0.604, 11.49], [6.199, 1.185, 12.585], [6.619, 6.899, 6.062], [10.157, 0.645, 11.361], [10.184, 1.146, 9.837], [6.524, 7.036, 10.484], [3.594, 10.123, 8.485], [2.75, 7.057, 6.225], [9.604, 3.92, 13.082], [6.082, 4.428, 10.048], [6.821, 9.562, 11.16], [6.418, 1.572, 5.485], [9.166, 7.465, 5.63], [7.064, 3.679, 13.663], [3.431, 10.082, 6.879], [10.021, 4.987, 6.12], [7.791, 7.989, 6.345], [2.642, 0.963, 6.515], [6.151, 4.342, 5.511], [6.517, 0.387, 7.829], [1.724, 6.055, 12.984], [6.88, 3.556, 16.855], [3.2, 9.466, 9.997], [2.701, 10.455, 12.963], [9.66, 3.036, 8.04], [7.156, 5.562, 10.284], [9.029, 7.041, 8.792], [10.364, 6.546, 6.26], [6.956, 3.012, 6.054], [6.589, 1.735, 8.715], [8.534, 3.008, 5.658], [9.867, 3.431, 6.465], [1.195, 10.474, 13.617], [5.863, 8.262, 11.294], [7.341, 9.453, 5.792], [6.062, 7.406, 23.509], [8.454, 9.155, 21.502], [3.254, 0.405, 23.456], [5.6, 4.162, 18.211], [5.733, 2.156, 21.698], [9.871, 0.402, 21.987], [6.061, 0.406, 23.509], [3.204, 9.156, 21.499], [8.411, 5.573, 19.282], [1.354, 2.785, 15.103], [1.854, 0.427, 19.603], [3.05, 2.159, 19.317], [0.357, 3.823, 18.151], [7.205, 9.155, 23.086], [9.091, 7.433, 19.78], [8.292, 2.18, 19.454], [4.62, 7.406, 21.982], [4.885, 2.7, 14.809], [0.383, 0.427, 18.104], [7.118, 3.804, 19.526], [4.225, 5.642, 17.767], [5.733, 5.655, 21.697], [3.204, 2.156, 21.5], [0.812, 0.402, 23.512], [3.204, 5.659, 21.5], [9.587, 2.159, 17.917], [8.502, 3.906, 23.461], [5.309, 7.367, 17.619], [1.957, 5.652, 23.087], [6.061, 3.906, 23.511], [0.482, 9.154, 21.699], [7.096, 0.606, 19.324], [7.206, 5.655, 23.087], [1.957, 2.153, 23.087], [6.6, 8.797, 18.34], [7.206, 2.154, 23.087], [0.812, 3.903, 23.515], [3.252, 3.905, 23.455], [4.366, 3.889, 19.873], [8.528, 1.509, 14.888], [8.454, 2.156, 21.503], [2.834, 9.048, 19.409], [10.46, 0.32, 16.013], [3.254, 7.406, 23.458], [9.869, 7.403, 21.987], [4.62, 3.906, 21.983], [1.81, 7.337, 19.559], [9.674, 3.881, 19.893], [1.696, 5.254, 17.398], [2.877, 5.715, 19.367], [0.482, 5.653, 21.7], [1.684, 2.109, 17.673], [2.963, 7.54, 15.787], [4.163, 9.144, 17.72], [0.481, 2.154, 21.702], [3.142, 2.2, 15.833], [4.414, 0.465, 19.632], [9.17, 9.626, 17.723], [0.813, 7.403, 23.512], [1.958, 9.152, 23.086], [9.869, 3.903, 21.988], [4.226, 2.628, 17.608], [8.503, 7.406, 23.462], [8.503, 0.404, 23.46], [6.556, 0.63, 16.566], [8.241, 9.249, 19.424], [4.621, 0.407, 21.984], [0.14, 1.464, 14.406], [5.732, 9.156, 21.696], [9.633, 0.374, 19.869], [8.454, 5.657, 21.502], [5.577, 7.416, 15.506], [1.514, 9.248, 17.733], [8.723, 0.667, 12.099], [8.12, 8.912, 14.7], [3.238, 1.408, 13.453], [6.702, 6.056, 18.292], [3.511, 9.236, 13.609], [3.167, 0.354, 15.923], [1.698, 6.226, 15.927], [0.411, 1.937, 12.213], [7.081, 7.502, 14.333], [8.375, 10.282, 16.009], [5.659, 0.011, 18.224], [3.288, 6.266, 13.281], [4.367, 7.415, 19.729], [1.829, 3.911, 19.567], [4.773, 2.25, 12.952], [9.52, 5.225, 17.739], [8.118, 6.062, 14.061], [2.742, 9.226, 16.385], [4.188, 7.622, 14.087], [6.826, 2.5, 15.259]]}, "structure_after_r2SCAN": {"cell_angstrom": [10.5, 10.5, 29.0], "elements": "Si Si O O Si O Si O O O O O Si O O O Si O O O O Si O O Si O O O O O Si O O O O O O Si O O Si O O O Si O O O O O O Si O Si O O O Si O Si Si O Si Si Si Si Si O Si O Si O O O O Hf O Hf O O Hf O O Hf Hf Hf O Hf Hf O Hf O O O O O O O O Hf Hf O O O Hf Hf O Hf O O O O O Hf O O Hf Hf O O O Hf O O O O O Hf O O O Hf Hf O O O O Hf Hf Hf O O O O O O O O O O O Ga O Ga Sn Ga O O O Ga O O Ga Ga Sn", "tags": "111011001010100101001111001110011000111011100111001000000111101000000110222122221111121121111222212122212212221121122211112111211122212211212121111111111111111111111", "positions_angstrom": [[8.292, 4.653, 13.121], [0.379, 3.584, 11.895], [9.741, 7.612, 10.131], [8.092, 8.083, 7.952], [0.125, 2.554, 9.193], [8.03, 4.928, 11.542], [3.524, 4.917, 7.978], [3.116, 3.634, 7.034], [1.933, 8.47, 9.726], [4.098, 6.416, 5.486], [4.366, 3.355, 11.673], [0.769, 2.7, 6.057], [0.663, 8.158, 10.717], [2.774, 8.664, 6.456], [2.64, 6.227, 7.619], [7.459, 1.486, 10.053], [5.498, 5.743, 6.118], [0.016, 3.696, 10.336], [1.29, 6.825, 5.53], [4.812, 10.078, 6.05], [4.563, 8.472, 10.387], [4.736, 3.553, 10.147], [1.618, 4.532, 12.201], [3.027, 10.284, 11.308], [6.309, 0.128, 6.244], [5.06, 5.32, 7.625], [5.839, 7.893, 12.782], [1.028, 6.089, 14.236], [3.497, 4.404, 9.496], [6.863, 2.955, 7.688], [2.055, 2.389, 7.013], [5.104, 2.169, 9.341], [1.169, 7.126, 11.838], [10.346, 6.828, 7.871], [1.585, 2.335, 8.571], [8.13, 5.674, 8.965], [0.286, 9.614, 11.305], [7.316, 0.608, 11.434], [6.355, 1.182, 12.578], [6.619, 6.899, 6.062], [10.266, 0.608, 11.272], [10.196, 1.103, 9.752], [6.714, 7.018, 10.536], [3.594, 10.123, 8.485], [2.75, 7.057, 6.225], [9.742, 3.813, 13.039], [6.044, 4.473, 10.008], [6.872, 9.603, 11.033], [6.418, 1.572, 5.485], [9.166, 7.465, 5.63], [7.248, 3.664, 13.823], [3.431, 10.082, 6.879], [10.021, 4.987, 6.12], [7.791, 7.989, 6.345], [2.642, 0.963, 6.515], [6.151, 4.342, 5.511], [6.517, 0.387, 7.829], [1.849, 6.03, 12.83], [7.192, 2.947, 17.062], [3.28, 9.376, 9.944], [2.8, 10.406, 12.954], [9.66, 3.036, 8.04], [7.204, 5.5, 10.289], [9.029, 7.041, 8.792], [10.364, 6.546, 6.26], [6.956, 3.012, 6.054], [6.589, 1.735, 8.715], [8.534, 3.008, 5.658], [9.867, 3.431, 6.465], [1.277, 10.499, 13.474], [5.964, 8.274, 11.181], [7.341, 9.453, 5.792], [6.218, 7.313, 23.162], [8.61, 9.062, 21.155], [3.411, 0.312, 23.11], [5.788, 4.054, 18.028], [5.889, 2.062, 21.352], [10.027, 0.308, 21.641], [6.218, 0.313, 23.163], [3.361, 9.063, 21.153], [8.595, 5.497, 18.94], [1.428, 2.814, 14.951], [2.02, 0.297, 19.286], [3.205, 2.044, 19.024], [0.516, 3.702, 17.847], [7.362, 9.062, 22.74], [9.285, 7.336, 19.448], [8.362, 2.151, 19.024], [4.776, 7.312, 21.636], [5.059, 2.712, 14.74], [0.562, 0.303, 17.799], [7.26, 3.819, 19.404], [4.408, 5.489, 17.479], [5.889, 5.562, 21.35], [3.36, 2.063, 21.154], [0.969, 0.309, 23.166], [3.36, 5.565, 21.154], [9.783, 2.039, 17.595], [8.659, 3.813, 23.115], [5.457, 7.229, 17.353], [2.114, 5.559, 22.741], [6.218, 3.813, 23.164], [0.639, 9.061, 21.353], [7.264, 0.495, 18.945], [7.363, 5.561, 22.741], [2.114, 2.06, 22.741], [6.786, 8.63, 18.074], [7.363, 2.061, 22.741], [0.968, 3.81, 23.169], [3.409, 3.812, 23.109], [4.52, 3.812, 19.574], [8.665, 1.426, 14.709], [8.61, 2.063, 21.156], [3.008, 8.951, 19.035], [10.625, 0.247, 15.74], [3.41, 7.312, 23.112], [10.026, 7.31, 21.641], [4.777, 3.813, 21.637], [1.985, 7.247, 19.191], [9.816, 3.787, 19.537], [1.883, 5.132, 17.162], [3.021, 5.596, 19.043], [0.638, 5.56, 21.354], [1.846, 2.019, 17.409], [3.242, 7.362, 15.688], [4.386, 9.055, 17.382], [0.638, 2.06, 21.356], [3.249, 2.208, 15.666], [4.584, 0.355, 19.318], [9.382, 9.431, 17.385], [0.97, 7.31, 23.166], [2.115, 9.059, 22.74], [10.026, 3.81, 21.642], [4.391, 2.583, 17.378], [8.659, 7.312, 23.115], [8.659, 0.311, 23.113], [6.691, 0.355, 16.192], [8.425, 9.157, 19.097], [4.778, 0.314, 21.638], [0.214, 1.521, 14.234], [5.888, 9.063, 21.35], [9.786, 0.27, 19.515], [8.61, 5.564, 21.156], [5.786, 7.292, 15.27], [1.744, 9.17, 17.323], [8.842, 0.63, 12.021], [8.308, 8.883, 14.311], [3.416, 1.335, 13.408], [6.905, 5.885, 17.876], [3.451, 9.162, 13.825], [3.408, 0.401, 15.886], [1.86, 6.191, 15.771], [0.564, 1.909, 12.056], [7.241, 7.473, 14.102], [8.597, 10.137, 15.711], [5.815, -0.155, 17.903], [3.426, 6.24, 13.048], [4.536, 7.304, 19.382], [1.983, 3.792, 19.287], [4.924, 2.24, 12.907], [9.686, 5.107, 17.379], [8.322, 6.064, 13.868], [2.995, 9.188, 15.946], [4.338, 7.504, 13.973], [6.95, 2.273, 15.239]]}, "run_times": ["melt and quench of 2 cells with the learned potential PET-MAD, 64 runs (165 atoms): 4,170 to 7,216 s each on 4 vCPUs (AMD EPYC).", "r²SCAN relaxation, 128 runs (165 atoms): 129 to 1,462 s each on 16 vCPUs (AMD EPYC, Intel Xeon).", "HSE06 single point, 4 runs (165 atoms): 573 to 1,313 s each on 16 vCPUs (AMD EPYC, Intel Xeon)."]}